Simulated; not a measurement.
{"series": "2 H at the O vacancy of amorphous Al₂O₃ in a stack of amorphous Al₂O₃ on amorphous In₃GaZn₂O₈, by its depth at interface 1, amorphous In₃GaZn₂O₈ under amorphous Al₂O₃", "what_changes": "its depth, and with it the local bonds and strain, which differ from site to site", "about": "These values are gathered from the members' own records, and the series may have further members that aren't given here. A pair of members is compared in the methods that have both. The methods disagree on it if two put it in opposite orders, each by more than any stated margin, and it's otherwise too close to tell if one is within that margin. Signs are counted likewise. A percentage is null where the mean size is within the margin. Agreement between methods doesn't show that they're right.", "quantities": [{"quantity": "the binding energy against the free atoms or radicals, in eV, with the Fermi level at mid-gap in amorphous In₃GaZn₂O₈", "methods_and_checks": ["Plane-wave PAW DFT, with waves that fade out about a cutoff of 510 eV and end at 561, the one k-point (¼, ¼, ¼) and 0.01 eV of Gaussian smearing. The meta-GGA r²SCAN and the screened hybrid HSE06 each relaxed all the atoms, at a fixed lattice. The learned potential PET-MAD proposed the forms. Each defect is in its lowest held charge, and a group such as OH is whole unless a note says otherwise. A layer's band edges are calculated apart, in the same functional on a k-mesh, and lined up by the potential at its inner atoms. They are the bulk material's, and lack a thin layer's confinement, though a monolayer's are those of the lone sheet. A crystal's have r²SCAN's shift from spin–orbit coupling, which nothing else has, and a glass's lie in the tails of its bands. Against 10 measured activation energies of H₂'s reaction with dangling bonds and of the H's loss, with zero-point terms, HSE06 was 0.35 eV off on average (16% of their size). That missed our marks, but beat predicting no change between like cases. The others' mean misses were: HISS 0.36 eV (17%), r²SCAN 0.39 eV (18%). At the Si and Ge of a channel, its barriers counted from H₂ in the gas were on average 0.33 eV too low (21%), and its energies to free an H atom 0.48 eV too high (18%). Some of the measured barriers count from H₂ dissolved in the oxide, which could move that first error by 0.1 eV (6%) either way. Those are all in Si, SiGe, SiC or SiO₂, and no other material's, passivant's or step's energy was checked. r²SCAN's anharmonic X–H stretches were on average 2.6% from 12 measured ones, some of them on free surfaces. That failed our check, as it did no better between like cases than predicting no change. Against 10 measured levels of dangling bonds at Si and SiC under SiO₂, HSE06 was 0.58 eV off on average (28% of the gap). That failed our check, as it did no better between like cases than predicting no change. On Si its +1/0 levels were on average 0.31 eV too low (28%), and its 0/−1 levels 0.13 eV too high (12%). On SiC those of a C adatom over a second-layer C, which may not be the measured centre, were 2.01 eV too high (62%). Against 46 measured levels of main-group defects in bulk crystals, placed in the middle of such stacks' channels, HSE06 gave a value for 43, and was 0.13 eV off on average (7% of the gap). That missed our marks, but beat predicting no change between like cases. Against 24 measured levels of transition metals placed likewise, HSE06 was 0.18 eV off on average (13% of the gap). That passed our check. Against 9 measured levels in insulators, which are less surely assigned, HSE06 gave a value for 7, and was 0.54 eV off on average (8% of the insulator's calculated gap), mostly too low. That missed our marks, but beat predicting no change between like cases. Against 36 measured valence offsets at insulators, HSE06 was 0.73 eV off on average (36% of their size), mostly too low. That missed our marks, but beat predicting no change between like cases. HSE06's isotropic hyperfine couplings were a median of 22% from 9 measured ones. That missed our marks, but beat predicting no change between like cases."], "members": [{"member": "at a depth of 0.4 Å (O134, which was bonded to three Al)", "note": "At mid-gap HSE06 has the charge +2 when bare, and +4 with the passivant. In HSE06's charge +4 the passivant has left the vacancy's neighbours, and bonds only to O112 and O78. That charge's energies and levels are those of the open vacancy with the passivant beside it. In HSE06's charge +3 the passivant has left the defect's own atoms, and bonds to O239.", "HSE06": 7.33, "HISS": 7.49, "r²SCAN": 6.61}, {"member": "at a depth of 5.2 Å (O79, which was bonded to four Al)", "note": "At mid-gap HSE06 has the charge +2 when bare, and +4 with the passivant. In HSE06's charge +4 the passivant has left the vacancy's neighbours, and bonds only to O205 and O212. That charge's energies and levels are those of the open vacancy with the passivant beside it. Bare: In r²SCAN charge +2 lies 0.52 eV lower, by its relaxation alone, once the defect has moved to a site nearby, which isn't counted here. ", "HSE06": 6.46, "HISS": 6.66, "r²SCAN": 5.83}], "agreement": {"margin": 0.05, "all methods": {"on_each_member's_sign": {"agree": 2, "disagree": 0}, "on_each_pair's_order": {"agree": 1, "disagree": 0}}, "HISS against HSE06": {"on_each_member's_sign": {"agree": 2, "disagree": 0}, "on_each_pair's_order": {"agree": 1, "disagree": 0}, "mean_difference": 0.18, "mean_absolute_difference_as_percent_of_the_mean_size": 2.6, "mean_absolute_difference_in_changes_between_members_as_percent_of_their_mean_size": 4.6}, "r²SCAN against HSE06": {"on_each_member's_sign": {"agree": 2, "disagree": 0}, "on_each_pair's_order": {"agree": 1, "disagree": 0}, "mean_difference": -0.675, "mean_absolute_difference_as_percent_of_the_mean_size": 9.8, "mean_absolute_difference_in_changes_between_members_as_percent_of_their_mean_size": 10.3}}}, {"quantity": "the energy that passivation takes up, in eV, with atoms exchanged with their elements and the Fermi level at mid-gap in amorphous In₃GaZn₂O₈", "methods_and_checks": ["Plane-wave PAW DFT, with waves that fade out about a cutoff of 510 eV and end at 561, the one k-point (¼, ¼, ¼) and 0.01 eV of Gaussian smearing. The meta-GGA r²SCAN and the screened hybrid HSE06 each relaxed all the atoms, at a fixed lattice. The learned potential PET-MAD proposed the forms. Each defect is in its lowest held charge, and a group such as OH is whole unless a note says otherwise. A layer's band edges are calculated apart, in the same functional on a k-mesh, and lined up by the potential at its inner atoms. They are the bulk material's, and lack a thin layer's confinement, though a monolayer's are those of the lone sheet. A crystal's have r²SCAN's shift from spin–orbit coupling, which nothing else has, and a glass's lie in the tails of its bands. Against 10 measured activation energies of H₂'s reaction with dangling bonds and of the H's loss, with zero-point terms, HSE06 was 0.35 eV off on average (16% of their size). That missed our marks, but beat predicting no change between like cases. The others' mean misses were: HISS 0.36 eV (17%), r²SCAN 0.39 eV (18%). At the Si and Ge of a channel, its barriers counted from H₂ in the gas were on average 0.33 eV too low (21%), and its energies to free an H atom 0.48 eV too high (18%). Some of the measured barriers count from H₂ dissolved in the oxide, which could move that first error by 0.1 eV (6%) either way. Those are all in Si, SiGe, SiC or SiO₂, and no other material's, passivant's or step's energy was checked. r²SCAN's anharmonic X–H stretches were on average 2.6% from 12 measured ones, some of them on free surfaces. That failed our check, as it did no better between like cases than predicting no change. Against 10 measured levels of dangling bonds at Si and SiC under SiO₂, HSE06 was 0.58 eV off on average (28% of the gap). That failed our check, as it did no better between like cases than predicting no change. On Si its +1/0 levels were on average 0.31 eV too low (28%), and its 0/−1 levels 0.13 eV too high (12%). On SiC those of a C adatom over a second-layer C, which may not be the measured centre, were 2.01 eV too high (62%). Against 46 measured levels of main-group defects in bulk crystals, placed in the middle of such stacks' channels, HSE06 gave a value for 43, and was 0.13 eV off on average (7% of the gap). That missed our marks, but beat predicting no change between like cases. Against 24 measured levels of transition metals placed likewise, HSE06 was 0.18 eV off on average (13% of the gap). That passed our check. Against 9 measured levels in insulators, which are less surely assigned, HSE06 gave a value for 7, and was 0.54 eV off on average (8% of the insulator's calculated gap), mostly too low. That missed our marks, but beat predicting no change between like cases. Against 36 measured valence offsets at insulators, HSE06 was 0.73 eV off on average (36% of their size), mostly too low. That missed our marks, but beat predicting no change between like cases. HSE06's isotropic hyperfine couplings were a median of 22% from 9 measured ones. That missed our marks, but beat predicting no change between like cases."], "members": [{"member": "at a depth of 0.4 Å (O134, which was bonded to three Al)", "note": "At mid-gap HSE06 has the charge +2 when bare, and +4 with the passivant. In HSE06's charge +4 the passivant has left the vacancy's neighbours, and bonds only to O112 and O78. That charge's energies and levels are those of the open vacancy with the passivant beside it. In HSE06's charge +3 the passivant has left the defect's own atoms, and bonds to O239.", "HSE06": -2.8, "HISS": -2.97, "r²SCAN": -1.95}, {"member": "at a depth of 5.2 Å (O79, which was bonded to four Al)", "note": "At mid-gap HSE06 has the charge +2 when bare, and +4 with the passivant. In HSE06's charge +4 the passivant has left the vacancy's neighbours, and bonds only to O205 and O212. That charge's energies and levels are those of the open vacancy with the passivant beside it. Bare: In r²SCAN charge +2 lies 0.52 eV lower, by its relaxation alone, once the defect has moved to a site nearby, which isn't counted here. ", "HSE06": -1.93, "HISS": -2.13}]}, {"quantity": "the level +4/+2 with the passivant, in eV over the valence edge of amorphous In₃GaZn₂O₈", "methods_and_checks": ["Plane-wave PAW DFT, with waves that fade out about a cutoff of 510 eV and end at 561, the one k-point (¼, ¼, ¼) and 0.01 eV of Gaussian smearing. The meta-GGA r²SCAN and the screened hybrid HSE06 each relaxed all the atoms, at a fixed lattice. The learned potential PET-MAD proposed the forms. Each defect is in its lowest held charge, and a group such as OH is whole unless a note says otherwise. A layer's band edges are calculated apart, in the same functional on a k-mesh, and lined up by the potential at its inner atoms. They are the bulk material's, and lack a thin layer's confinement, though a monolayer's are those of the lone sheet. A crystal's have r²SCAN's shift from spin–orbit coupling, which nothing else has, and a glass's lie in the tails of its bands. Against 10 measured activation energies of H₂'s reaction with dangling bonds and of the H's loss, with zero-point terms, HSE06 was 0.35 eV off on average (16% of their size). That missed our marks, but beat predicting no change between like cases. The others' mean misses were: HISS 0.36 eV (17%), r²SCAN 0.39 eV (18%). At the Si and Ge of a channel, its barriers counted from H₂ in the gas were on average 0.33 eV too low (21%), and its energies to free an H atom 0.48 eV too high (18%). Some of the measured barriers count from H₂ dissolved in the oxide, which could move that first error by 0.1 eV (6%) either way. Those are all in Si, SiGe, SiC or SiO₂, and no other material's, passivant's or step's energy was checked. r²SCAN's anharmonic X–H stretches were on average 2.6% from 12 measured ones, some of them on free surfaces. That failed our check, as it did no better between like cases than predicting no change. Against 10 measured levels of dangling bonds at Si and SiC under SiO₂, HSE06 was 0.58 eV off on average (28% of the gap). That failed our check, as it did no better between like cases than predicting no change. On Si its +1/0 levels were on average 0.31 eV too low (28%), and its 0/−1 levels 0.13 eV too high (12%). On SiC those of a C adatom over a second-layer C, which may not be the measured centre, were 2.01 eV too high (62%). Against 46 measured levels of main-group defects in bulk crystals, placed in the middle of such stacks' channels, HSE06 gave a value for 43, and was 0.13 eV off on average (7% of the gap). That missed our marks, but beat predicting no change between like cases. Against 24 measured levels of transition metals placed likewise, HSE06 was 0.18 eV off on average (13% of the gap). That passed our check. Against 9 measured levels in insulators, which are less surely assigned, HSE06 gave a value for 7, and was 0.54 eV off on average (8% of the insulator's calculated gap), mostly too low. That missed our marks, but beat predicting no change between like cases. Against 36 measured valence offsets at insulators, HSE06 was 0.73 eV off on average (36% of their size), mostly too low. That missed our marks, but beat predicting no change between like cases. HSE06's isotropic hyperfine couplings were a median of 22% from 9 measured ones. That missed our marks, but beat predicting no change between like cases."], "members": [{"member": "at a depth of 0.4 Å (O134, which was bonded to three Al)", "note": "In HSE06's charge +4 the passivant has left the vacancy's neighbours, and bonds only to O112 and O78. That charge's energies and levels are those of the open vacancy with the passivant beside it. In HSE06's charge +3 the passivant has left the defect's own atoms, and bonds to O239.", "HSE06": 2.77, "HISS": 3.26, "TASK": 1.7, "r²SCAN": 1.78}, {"member": "at a depth of 5.2 Å (O79, which was bonded to four Al)", "note": "In HSE06's charge +4 the passivant has left the vacancy's neighbours, and bonds only to O205 and O212. That charge's energies and levels are those of the open vacancy with the passivant beside it. Bare: In r²SCAN charge +2 lies 0.52 eV lower, by its relaxation alone, once the defect has moved to a site nearby, which isn't counted here. ", "HSE06": 1.7, "HISS": 2.26, "TASK": 0.61, "r²SCAN": 0.79}], "agreement": {"margin": 0.05, "HISS against HSE06": {"on_each_member's_sign": {"agree": 2, "disagree": 0}, "on_each_pair's_order": {"agree": 1, "disagree": 0}, "mean_difference": 0.525, "mean_absolute_difference_as_percent_of_the_mean_size": 23.5, "mean_absolute_difference_in_changes_between_members_as_percent_of_their_mean_size": 6.5}, "TASK against HSE06": {"on_each_member's_sign": {"agree": 2, "disagree": 0}, "on_each_pair's_order": {"agree": 1, "disagree": 0}, "mean_difference": -1.08, "mean_absolute_difference_as_percent_of_the_mean_size": 48.3, "mean_absolute_difference_in_changes_between_members_as_percent_of_their_mean_size": 1.9}, "r²SCAN against HSE06": {"on_each_member's_sign": {"agree": 2, "disagree": 0}, "on_each_pair's_order": {"agree": 1, "disagree": 0}, "mean_difference": -0.95, "mean_absolute_difference_as_percent_of_the_mean_size": 42.5, "mean_absolute_difference_in_changes_between_members_as_percent_of_their_mean_size": 7.5}}}]}